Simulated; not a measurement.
{"formula": "Na2PdO2", "space_group": "Cmc2_1", "property": "spin–orbit splittings at the band edges", "method": {"name": "r²SCAN with spin–orbit coupling", "program": "dft", "known_error": "In our tests on 11 semiconductors with no atom heavier than tellurium, r²SCAN's split-off energies were typically 5% under the measured ones (in Carrier and Wei, arXiv:cond-mat/0403409), while its gaps are usually too narrow, and its spin splittings have had only one test against measurement (Sakano et al., arXiv:1205.3005)."}, "notes": ["The bands, and so the gap, were made self-consistent with spin–orbit coupling, with no atom moved.", "Coordinates of k are in the reciprocal axes of the conventional cell.", "The remaining notes are on the crystal's structure and ground state.", "In our tests on compounds of Rh, Ir, Pd, Pt or Au with oxygen or a halogen, the gap in r²SCAN was typically 30 to 50% narrower than HSE06's, which may itself be too wide."], "caution": "The crystal's structure or ground state is in some doubt; see the notes after the results.", "values": {"r²SCAN_gap_without_the_coupling_eV": 1.87, "r²SCAN_gap_with_the_coupling_eV": 1.86, "valence_top_at": "zone-boundary point k = (0, 1, 0.5)", "conduction_bottom_at": "near k = (0.27, 1, 0.5)", "valence_spin_splitting_meV": 0, "conduction_spin_splitting_meV": 11}, "structure": {"cell": {"a": 3.024, "b": 10.23, "c": 8.329}, "sites": [["Na", "4a", 0, 0.1028, 0], ["Na", "4a", 0, 0.3492, 0.1818], ["Pd", "4a", 0, 0.3782, 0.8447], ["O", "4a", 0, 0.0111, 0.2527], ["O", "4a", 0, 0.2306, 0.444]], "relaxed_in": "r²SCAN", "starting_structure": "a calculated one from the Open Quantum Materials Database"}, "ground_state": {"method": "r²SCAN", "program": "dft", "energy_above_hull_meV_per_atom": 8, "magnetic_order": "none"}, "notes_on_the_results": {"notes": ["Without the coupling, neither edge is a threefold level that lies clear of the other bands, so no split-off energy is given.", "Spins at the valence edge: the band's two branches lie within 1 meV of each other. At the zone-boundary point k = (0, 1, 0.5) the level is fourfold, or nearly, so no one linear coefficient describes it.", "Spins at the conduction edge: the next level's spin isn't opposed to the edge's. The edge and the nearest level with an opposed spin lie 11 meV apart. The edge is a valley away from the k-points at which time reversal makes them meet, so it has no linear coefficient.", "The remaining notes are on the crystal's structure and ground state.", "The crystal lies 8 meV per atom above another structure of this formula, one built by analogy with a form of Na₂PtO₂, in space group Immm."]}, "run_times": {"this_property": ["r²SCAN+SOC single point with band energies (10 atoms, 80 k-points, with a search for the band edges over many further k-points): 28 s on 16 vCPUs (Intel Xeon)."]}}